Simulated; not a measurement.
{"formula": "KCr2SnO8", "space_group": "P1", "property": "orbital make-up of the electronic states", "method": {"name": "r²SCAN+U (U = 1 eV on Cr), with Löwdin's projections of the states", "program": "our DFT code", "known_error": "In our tests on eleven compounds of Cr to Ni, VASP's U, which acts on other orbitals than our DFT code's, gave the d states 1 to 9 points more of the valence edge, in one made the lowest empty state another band's, and moved the d states' centre up by up to 0.4 eV and the anion's p down by up to 0.6 in the five where those were compared, while another choice of orbitals often changes a share by 10 to 60% of itself."}, "notes": ["Our DFT code projects the states on free atoms' orbitals, made orthogonal by Löwdin's method, and our own script averages over energy, so counts and shares are approximate.", "A shell's centre is the mean energy of the middle 80% of its filled states, over all its element's atoms, and its marks are the means around their 10% and 90% points. Its count includes its share of the bonds, so a formally empty shell has one too.", "What a shell has below the lowest energy that is counted, as in the 2s bands of N, O and F, is left out, so its count can be short.", "Energies are from the valence-band top, and states are counted down to −12 eV, or −17 for K 3p and Sn 5s. A shell may have gaps between its marks, so its centre is a mean and needn't be a level. Weight in a distant band can pull a mark far out, and the centre too.", "The U lowers the filled states of the shell that it acts on and raises the empty ones, so these figures depend on its size.", "The shares of the highest filled and the lowest empty state are means over any states that are degenerate with them. Those within 0.3 eV can differ, since a flatter band nearby can outweigh that state.", "The rest of the states lies in shells that aren't named, such as most elements' outer s, or in no orbital, as between the atoms. Most metals' empty p shells aren't projected on, so their neighbours' counts and shares take in part of that weight.", "These states are calculated without spin–orbit coupling, which would split Sn 5p.", "The remaining notes are on the crystal's structure and ground state.", "r²SCAN+U can choose the wrong magnetic order, or give one to a crystal that really has none.", "With a U, an order of the d orbitals can distort a crystal far more than it really does."], "caution": "The crystal's structure or ground state is in some doubt; see the notes after the results.", "structure": {"cell": {"a": 5.16, "b": 5.247, "c": 7.671, "alpha": 88.41, "beta": 88.91, "gamma": 61.38}, "sites": [["K", "1a", 0, 0, 0], ["Cr", "1a", 0.3282, 0.3424, 0.2663], ["Cr", "1a", 0.6399, 0.6619, 0.7353], ["Sn", "1a", 0.9847, 0.9975, 0.5114], ["O", "1a", 0.0763, 0.6676, 0.333], ["O", "1a", 0.2513, 0.0843, 0.3386], ["O", "1a", 0.2939, 0.7164, 0.6768], ["O", "1a", 0.3239, 0.3473, 0.0594], ["O", "1a", 0.6432, 0.7129, 0.9403], ["O", "1a", 0.6637, 0.9397, 0.6226], ["O", "1a", 0.6649, 0.2687, 0.3281], ["O", "1a", 0.9041, 0.3268, 0.6715]], "relaxed_in": "r²SCAN+U (U = 1 eV on Cr)", "starting_structure": "a calculated one from the Alexandria database"}, "values": {"filled_shells": {"K 3p": {"electrons_per_atom": 6.0, "centre_eV": -12.93, "lower_mark_eV": -13.0, "upper_mark_eV": -12.9}, "Cr 3d": {"electrons_per_atom": 3.9, "centre_eV": -5.34, "lower_mark_eV": -6.7, "upper_mark_eV": -2.8}, "Sn 5s": {"electrons_per_atom": 0.6, "centre_eV": -8.47, "lower_mark_eV": -8.8, "upper_mark_eV": -4.1}, "Sn 5p": {"electrons_per_atom": 0.8, "centre_eV": -6.16, "lower_mark_eV": -6.8, "upper_mark_eV": -3.5}, "O 2p": {"electrons_per_atom": 4.8, "centre_eV": -4.1, "lower_mark_eV": -6.5, "upper_mark_eV": -2.3}}, "shares_within_0.3_eV_of_the_valence_band_top_percent": {"Cr 3d": 49, "O 2p": 40, "Sn 5s": 3, "Sn 5p": 2, "the rest": 6}, "shares_within_0.3_eV_of_the_conduction_band_bottom_percent": {"Cr 3d": 54, "O 2p": 37, "Sn 5s": 1, "Sn 5p": 1, "the rest": 6}, "shares_of_the_highest_filled_state_percent": {"Cr 3d": 49, "O 2p": 41, "Sn 5p": 2, "Sn 5s": 2, "the rest": 6}, "shares_of_the_lowest_empty_state_percent": {"Cr 3d": 54, "O 2p": 35, "Sn 5s": 3, "Sn 5p": 1, "the rest": 8}}, "ground_state": {"method": "r²SCAN+U", "program": "our DFT code", "energy_above_hull_meV_per_atom": 97, "magnetic_order": "antiferromagnetic"}, "notes_on_the_results": {"notes": ["The highest energy at which K 3p holds most of the states is −12.84 eV, and the next band begins 4.05 eV above that.", "The remaining notes are on the crystal's structure and ground state.", "The crystal's relaxation began in space group P-3 with 12 atoms in the primitive cell, and didn't keep that symmetry.", "The electrons with a U may settle in several states, and this is the lowest that a search found in this cell.", "In our tests on oxides of tetravalent or pentavalent Cr, so narrow a gap in r²SCAN with a U was typically a quarter of HSE06's. So it may be several times too narrow, though the only one that we could set against measurement was too wide."]}, "run_times": {"this_property": ["Our DFT code, r²SCAN+U single point with density of states (24 atoms, 96 k-points, 528-point k-mesh for the density of states, spin-polarised): 7.4 min on 16 vCPUs (Intel Xeon)."]}}